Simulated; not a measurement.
{"formula": "Ca3Au", "space_group": "P2_1/m", "property": "Mössbauer parameters", "of": {"nucleus": "197Au"}, "method": {"name": "r²SCAN", "program": "dft", "known_error": "Those of linear gold(I) were 11 to 38% too small, and those of square-planar gold(III) up to 1.9 mm/s off, most of all where the measured one is near zero."}, "notes": ["Spin–orbit coupling is left out, which can move the gradients at and beside Au. In our tests it moved some heavy elements' by next to nothing, and Bi's in Bi₂Se₃ by over half.", "Where the asymmetry is near 1, the signs and Vzz's axis say little.", "The line was fitted to shifts from −1.47 to +2.45 mm/s, so one outside that range may be further off."], "structure": {"cell": {"a": 7.807, "b": 4.096, "c": 8.571, "beta": 99.31}, "sites": [["Ca", "2e", 0.0883, 0.25, 0.315], ["Ca", "2e", 0.2921, 0.25, 0.9672], ["Ca", "2e", 0.6139, 0.25, 0.38], ["Au", "2e", 0.6419, 0.25, 0.7631]], "relaxed_in": "r²SCAN", "starting_structure": "a calculated one from the Alexandria database"}, "values": {"sites": {"Au": {"isomer_shift_mm_per_s": null, "quadrupole_splitting_mm_per_s": -1.2, "Vzz_1e21_V_per_m2": -10.2, "asymmetry": 0.81, "Vzz_axis": "at 87° to its shortest bond (to Ca)"}}}, "ground_state": {"method": "r²SCAN", "program": "dft", "energy_above_hull_meV_per_atom": 38, "magnetic_order": null}, "notes_on_the_results": {"notes": ["The parameters are for atoms at rest. Velocities are for the γ ray of 77.3 keV. The splitting has the sign of eQVzz, for the ground level's tabulated quadrupole moment Q of +547 mb (Stone, IAEA, INDC(NDS)-0833, 2021).", "At Au the isomer shift comes out as +7.27 mm/s.", "By Löwdin's projections in the DFT code, Au's d orbitals hold 9.68 electrons, and dxy + dx²−y² − (dxz + dyz)/2 − dz² is 0.00, with z along the axis of Vzz. These counts move charge from anions to cations, so they compare only between sites with like neighbours, and to about 0.03 electron. A positive imbalance makes Vzz more positive, but uneven p orbitals, which aren't counted, often outweigh it.", "The isomer shift is against a source in Pt, from the density at the nucleus by a straight line that is fitted to the measured shifts of 12 sites. It misses those by nearly a fifth of their range, so the shift isn't given as a value.", "The remaining notes are on the crystal's structure and ground state.", "Another structure of this formula, a measured one (COD 1510066) in space group Pnma, lies 36 meV per atom below the crystal."]}, "run_times": {"this_property": ["r²SCAN single point with electric field gradients (8 atoms, 1,456 k-points): 81 s on 16 vCPUs (Intel Xeon).", "r²SCAN single point with electric field gradients on a coarser k-mesh as a check (8 atoms, 660 k-points): 2.4 min on 4 vCPUs (Intel Xeon).", "r²SCAN single point (8 atoms, 336 k-points): 9 s on 16 vCPUs (Intel Xeon).", "Together these used 34 vCPU-minutes."]}}